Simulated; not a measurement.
{"fragment": "CHNH2", "formula": "CH3N", "face": "NiAl(110)", "about": "Part of a network of reactions for the thermal atomic layer deposition of NiAl on itself. The slab was cut from the crystal at rev-vdW-DF2's lattice (a = 2.881 Å), and is 6.2 Å thick, with its lowest 50% of atoms held and Al and Ni outermost. In rev-vdW-DF2 it had the lowest surface energy of 8 endings of 5 low-index faces that aren't polar, each in its smallest cell, at chemical potentials midway between those of the film's equilibria with its two neighbouring solids. In rev-vdW-DF2's tests of this slab with Cl, CO and an adatom, a finer k-mesh than the energies' moved an energy of adsorption by up to 0.02 eV (1.2%), a wider cell (where the site was the same) by 0.01 eV (1.1%), and more held layers by 0.04 eV (2.9%), where the percentages are of those energies' mean size.", "method": "Plane-wave PAW DFT. rev-vdW-DF2 made the structures and vibrations, from starts that learned potentials proposed, and r²SCAN+rVV10, optB88-vdW and RPBE are single points on those structures. optB88-vdW is close kin to rev-vdW-DF2, so their agreement shows little, and RPBE has no dispersion, so it binds large fragments too weakly. A star marks what is adsorbed. Each fragment is alone in its cell on a clean face, where a film that grows is crowded and rough. Energies are electronic, with no zero-point energy unless they say so. The slab is Al32Ni32, with its lowest 32 atoms held, in a cell of 0.94 nm² by 22.5 Å, with a dipole correction. Its k-mesh is 2×2 shifted for structures and 3×3 for energies, which are extrapolated from a Gaussian smearing of 0.2 eV. Each energy had a search for lower electronic states. rev-vdW-DF2's also tested for a magnet, and the other methods have spin only where it found one. Free molecules and solids were relaxed in rev-vdW-DF2 too, in cells and meshes of their own, and each method has one cutoff for them and the slab. Atoms count as bonded within 1.22 times the sum of their covalent radii plus 0.1 Å, and hollows of different stacking aren't told apart. Wavenumbers are with the slab held still, so by the reduced mass the stretch of a bond to one of its atoms is too low, by up to about half where that atom is much the lighter.", "search": "The learned potential PET-MAD relaxed 40 starts, which were made by docking it at random sites. It then tried 16 changes to the lowest. Another learned potential relaxed 96 more starts. DFT relaxed 5 of the proposed structures.", "known_errors": ["Against 9 binding energies of H, O and small molecules on Ru, Rh and Ir, derived from measurements, the mean absolute error was 0.33 eV (29% of the mean size) in rev-vdW-DF2, 0.49 (43%) in r²SCAN+rVV10, 0.33 (29%) in optB88-vdW and 0.29 (25%) in RPBE. In rev-vdW-DF2, all of them were too strong. RPBE's error is mostly that of NH₃ and two alkanes, which it binds too weakly or not at all. In rev-vdW-DF2, 7 differences between them of over 0.2 eV (0.61 on average) were 25% off, and 100% had the right sign. So rev-vdW-DF2 missed our pass mark (0.2 eV and 25%, with differences under 50% off and 85% right in sign). Trends between faces are barely tested. No measured case had a halogen, a precursor or a large ligand, or was on Mo or a compound.", "A random 75 early fragments were searched again, about three times as hard and from another seed. In rev-vdW-DF2 that found a state over 0.1 eV lower (3% of a mean formation energy) in 6 of them, by at most 0.8 eV. The larger ones among them had had about 50 to 65 starts on PET-MAD, where later ones have 112."], "formation_energy_eV": {"reaction": "CH4(g) + NH3(g) → CHNH2* + 2 H2(g)", "rev-vdW-DF2": 1.43, "r²SCAN+rVV10": 1.5, "optB88-vdW": 1.39, "RPBE": 2.26, "range": "0.87 eV, 53% of their mean size (0.11 eV without RPBE)", "signs": "agree"}, "in_rev-vdW-DF2": {"bonded": "C to 1 Al and 1 Ni; N to 1 Al", "bonds_to_the_slab_Å": {"C1–Ni(s)": [1.97], "C1–Al(s)": [2.01], "N3–Al(s)": [2.0]}, "own_bonds_Å": {"C1–H2": 1.1, "C1–N3": 1.51, "N3–H4": 1.03, "N3–H5": 1.03}, "bader_charge_e": -1.04, "bader_charges_e": {"C1": -0.59, "H2": 0.01, "N3": -1.2, "H4": 0.36, "H5": 0.36}, "work_function_eV": {"clean": 4.89, "with_it": 4.16}, "d_band_centre_of_the_bonded_atoms_when_clean_eV": -1.53, "largest_move_of_a_slab_atom_Å": 0.18, "poses_and_their_eV_above_it_on_the_structures_mesh": [["C to 1 Al and 1 Ni; N to 1 Al", 0.0], ["C to 1 Al and 2 Ni; N to 1 Al", 0.19], ["C to 1 Ni", 0.32], ["C to 1 Ni", 0.45], ["C to 1 Al and 1 Ni; N to 1 Ni", 0.5]], "structure_Å": "C1 0.00 0.00 1.44; H2 0.11 -0.71 2.27; N3 0.21 1.42 1.90; H4 1.10 1.53 2.40; H5 -0.55 1.76 2.51; Al(s) -1.48 -0.23 0.10; Ni(s) 1.16 -0.36 -0.11; Al(s) 0.26 2.18 0.05"}, "run_times": ["a search for a fragment's poses with the learned potential PET-MAD (69 atoms): 108 s on 16 vCPUs (AMD EPYC).", "relaxations with a learned potential, and not DFT (69 atoms): 17 s on one shared H100.", "rev-vdW-DF2 relaxation of a slab, 6 runs (64 to 69 atoms): 23 to 120 s each on 16 vCPUs (AMD EPYC).", "rev-vdW-DF2 single point on a slab, with a search for lower electronic states, 3 runs (64 to 69 atoms): 11 to 160 s each on 16 vCPUs (AMD EPYC).", "r²SCAN+rVV10 single point on a slab, with a search for lower electronic states, 2 runs (64 to 69 atoms): 71 to 114 s each on 16 vCPUs (AMD EPYC).", "optB88-vdW single point on a slab, with a search for lower electronic states, 2 runs (64 to 69 atoms): 18 to 35 s each on 16 vCPUs (AMD EPYC).", "RPBE single point on a slab, with a search for lower electronic states, 2 runs (64 to 69 atoms): 17 to 33 s each on 16 vCPUs (AMD EPYC).", "rev-vdW-DF2 force constants of an adsorbate by finite differences in the DFT code (69 atoms): 319 s on 16 vCPUs (AMD EPYC)."]}